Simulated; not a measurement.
{"formula": "Pu2OSeBr2", "space_group": "Pmc2_1", "property": "effective masses", "method": {"name": "r²SCAN+rVV10 without spin–orbit coupling or phonons, as the bare bands' conductivity masses, averaged over each edge's carriers at 300 K", "program": "The DFT code and BoltzTraP2 26.3.1"}, "notes": ["The layers lie in the ac plane.", "A carrier's mass is the harmonic mean over directions.", "The distance to the next band is the least at one k-point, among the states within 0.1 eV of the edge.", "A density-of-states mass is that of one band with both spins which would hold as many carriers.", "The moments are held in their order, which a real crystal may have lost at 300 K. Another order, even of nearly the same energy, can halve or double a heavy mass.", "Values are capped at 50 mₑ. A heavier mass is only rough, and the interpolation's noise can make it far too light.", "In reality an actinide's 5f bands are much changed by spin–orbit coupling and by correlation, which are left out, so the figures for any edge that is made of them are only a rough guide.", "Coordinates of k are in the reciprocal axes of the conventional cell.", "The remaining notes are on the crystal's structure and ground state.", "A partly filled 5f shell has several states in r²SCAN, and a calculation can end in one that is up to 0.1 eV per atom above the lowest, with another gap and another ranking of the magnetic orders.", "r²SCAN puts the filled 5f levels of plutonium too high and the empty ones too low, so the real gap may be much wider than r²SCAN's, as it was by 1.5 to 2 eV in our tests of three dioxides.", "r²SCAN+rVV10 can choose the wrong magnetic order, or give one to a crystal that really has none."], "caution": "Some of these results are doubtful; see the notes after them.", "values": {"electron_mass_mₑ": 18, "electron_masses_by_direction_mₑ": {"along a": 8.6, "along c": 20, "along b": "over 50"}, "electron_mass_within_layers_mₑ": 12, "electron_density_of_states_mass_mₑ": 11, "effective_density_of_conduction_states_at_300_K_per_cm3": 8.7e+20, "conduction_bottom_at": "zone-boundary point k = (0.5, 0.5, 0)", "distance_to_the_next_conduction_band_of_its_spin_eV": 0.0, "distance_to_the_conduction_bottom_of_the_other_spin_eV": 0.93, "hole_mass_mₑ": 13, "hole_masses_by_direction_mₑ": {"along a": 6.3, "along c": 16, "along b": "over 50"}, "hole_mass_within_layers_mₑ": 9.1, "hole_density_of_states_mass_mₑ": 9.8, "effective_density_of_valence_states_at_300_K_per_cm3": 7.7e+20, "valence_top_at": "Γ", "distance_to_the_next_valence_band_of_its_spin_eV": 0.0, "distance_to_the_valence_top_of_the_other_spin_eV": 1.75}, "structure": {"cell": {"a": 4.04, "b": 10.531, "c": 7.517}, "sites": [["Pu", "2a", 0, 0.0643, 0], ["Pu", "2b", 0.5, 0.2336, 0.4009], ["O", "2a", 0, 0.1264, 0.3531], ["Se", "2b", 0.5, 0.0698, 0.7073], ["Br", "2a", 0, 0.4018, 0.5553], ["Br", "2b", 0.5, 0.2903, 0.0307]], "relaxed_in": "r²SCAN+rVV10", "starting_structure": "a calculated one from the Alexandria database"}, "ground_state": {"method": "r²SCAN+rVV10", "program": "dft", "energy_above_hull_meV_per_atom": 74, "magnetic_order": "ferromagnetic", "kind_of_order_is_decided_in_this_method": false}, "notes_on_the_results": {"notes": ["The conduction band comes within 0.02 eV of its bottom at the zone-boundary point k = (0.5, 0, 0) too.", "Electrons, whose edge lies at the zone-boundary point k = (0.5, 0.5, 0): 8.57 mₑ along a, 20.0 along c and 1300 along b, with a harmonic mean of 17.9. Within the layers the mass runs from 8.57 mₑ along a to 20.0 along c, with a harmonic mean of 12.0. Their band comes within 0.02 eV of that edge at the zone-boundary point k = (0.5, 0, 0), where the gap counts as direct. Their density-of-states mass, that of one band with both spins which would hold as many carriers as all their valleys do, is 10.6 mₑ. At the edge's own wavevector, the next band of its spin lies 0.05 eV higher. Among the states within 0.1 eV of the edge, that vertical distance falls to zero. The other spin's edge lies about 0.93 eV higher.", "The valence band comes within 0.02 eV of its top at the zone-boundary point k = (0.5, 0, 0) too.", "Holes, whose edge lies at Γ: 6.34 mₑ along a, 16.2 along c and 110 along b, with a harmonic mean of 13.1. Within the layers the mass runs from 6.34 mₑ along a to 16.2 along c, with a harmonic mean of 9.10. Their band comes within 0.02 eV of that edge at the zone-boundary point k = (0.5, 0, 0), where the gap counts as direct. Their density-of-states mass, that of one band with both spins which would hold as many carriers as all their valleys do, is 9.76 mₑ. At the edge's own wavevector, the next band of its spin lies 0.05 eV lower. Among the states within 0.1 eV of the edge, that vertical distance falls to zero. The other spin's edge lies about 1.75 eV lower.", "HSE06 puts the conduction bottom at zone-boundary point k = (0, 0.5, 0), so the electrons' masses may differ from these.", "The gap of these bands, 0.53 eV, is well under HSE06's, 1.91, so their edges may be other states than the real ones, or have other shapes.", "The remaining notes are on the crystal's structure and ground state.", "The ground state's moments on plutonium are the spins alone, without the orbital moments that spin–orbit coupling brings. The real moments on plutonium, and their order, may be quite different, or they may vanish.", "The magnetic order is undecided, since the lowest states are too close to rank with confidence."], "on_the_method": {"known_error": "We have no test on magnets or on bands as narrow as its electrons' and holes', whose masses depend strongly on the functional, and whose real carriers often hop as small polarons."}}, "run_times": {"this_property": ["r²SCAN+rVV10 single point with band energies, 5 runs (12 atoms, 288 k-points, spin-polarised): from 3.4 min (bands at 320 k-points) to 6.7 min (bands at 79 k-points) on 16 vCPUs, summing to 26 min.", "BoltzTraP2, band interpolation and Boltzmann transport (12 atoms, 16 bands, 296 irreducible k-points): 7 s on 4 vCPUs (AMD EPYC).", "Together these used 6.9 vCPU-hours."]}}